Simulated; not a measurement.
{"formula": "Cu2GeS3", "space_group": "Cc", "property": "cell", "units": {"volume": "Å³ per atom", "a": "Å", "b": "Å", "c": "Å", "β": "degrees"}, "notes": ["A calculated cell leaves out zero-point and thermal expansion, unless its method names them.", "The starting structure is a calculated one from the Materials Project, with 12 atoms in the primitive cell.", "A method without structure_from relaxed the crystal itself. Its time sums all of its runs on this crystal, with any search of magnetic orders. A method with structure_from starts from that ground state, whose runs its time leaves out, and so does one with relaxed_again_from, which then relaxes the crystal by its own method. Runs on elements and free atoms, which many crystals share, are mostly left out too. Machines differ, so like runs' times can differ severalfold. K-points are counted before symmetry."], "calculated": {"the local density approximation": [{"method": "LDA", "program": "our DFT code", "values": {"volume": 17.38, "a": 6.32, "b": 11.007, "c": 6.35, "β": 109.25}, "vCPU_hours": 0.21, "longest_run": "Our DFT code, LDA single point with band energies (12 atoms, 5×5×5 k-mesh, bands at 32 k-points): 35 s on 4 vCPUs (AMD EPYC)"}], "GGAs": [{"method": "AM05", "program": "VASP 6.6.1", "values": {"volume": 18.02, "a": 6.393, "b": 11.142, "c": 6.427, "β": 109.12}}, {"method": "BLYP", "program": "our DFT code", "values": {"volume": 20.25, "a": 6.643, "b": 11.572, "c": 6.697, "β": 109.25}, "vCPU_hours": 0.58, "longest_run": "Our DFT code, BLYP single point with band energies (12 atoms, 192 k-points, bands at 28 k-points): 46 s on 4 vCPUs (AMD EPYC)"}, {"method": "PBE", "program": "VASP 6.6.1", "values": {"volume": 18.92, "a": 6.494, "b": 11.321, "c": 6.537, "β": 109.12}}, {"method": "PBE", "program": "our DFT code", "values": {"volume": 18.89, "a": 6.492, "b": 11.317, "c": 6.533, "β": 109.2}, "vCPU_hours": 0.29, "longest_run": "Our DFT code, PBE single point with band energies (12 atoms, 108 k-points, bands at 15 k-points): 31 s on 4 vCPUs (AMD EPYC)"}, {"method": "PBEsol", "program": "our DFT code", "values": {"volume": 17.92, "a": 6.383, "b": 11.123, "c": 6.416, "β": 109.22}, "vCPU_hours": 0.28, "longest_run": "Our DFT code, PBEsol single point (12 atoms, 192 k-points): 42 s on 4 vCPUs (AMD EPYC)"}, {"method": "PBEsol", "program": "VASP 6.6.1", "values": {"volume": 17.95, "a": 6.385, "b": 11.127, "c": 6.42, "β": 109.13}}, {"method": "revPBE", "program": "our DFT code", "values": {"volume": 19.4, "a": 6.549, "b": 11.42, "c": 6.592, "β": 109.16}, "vCPU_hours": 0.33, "longest_run": "Our DFT code, revPBE relaxation (12 atoms, 100 k-points, 6 steps): 31 s on 16 vCPUs (AMD EPYC)"}, {"method": "RPBE", "program": "our DFT code", "values": {"volume": 19.61, "a": 6.572, "b": 11.461, "c": 6.615, "β": 109.15}, "vCPU_hours": 0.26, "longest_run": "Our DFT code, RPBE single point (12 atoms, 192 k-points): 38 s on 4 vCPUs (AMD EPYC)"}], "GGAs with dispersion forces": [{"method": "BEEF-vdW", "program": "VASP 6.6.1", "values": {"volume": 19.38, "a": 6.543, "b": 11.423, "c": 6.58, "β": 108.98}}, {"method": "optB86b-vdW", "program": "VASP 6.6.1", "values": {"volume": 18.5, "a": 6.445, "b": 11.248, "c": 6.481, "β": 109.06}}, {"method": "optB88-vdW", "program": "VASP 6.6.1", "values": {"volume": 18.94, "a": 6.495, "b": 11.332, "c": 6.536, "β": 109.07}}, {"method": "PBE+D3", "program": "our DFT code", "values": {"volume": 18.11, "a": 6.403, "b": 11.167, "c": 6.434, "β": 109.16}, "vCPU_hours": 0.43, "longest_run": "Our DFT code, PBE+D3 single point with band energies (12 atoms, 5×5×5 k-mesh, bands at 193 k-points): 45 s on 16 vCPUs (Intel Xeon)"}, {"method": "rev-vdW-DF2", "program": "VASP 6.6.1", "values": {"volume": 18.6, "a": 6.458, "b": 11.263, "c": 6.496, "β": 109.12}}, {"method": "revPBE+D3", "program": "our DFT code", "values": {"volume": 17.77, "a": 6.361, "b": 11.107, "c": 6.386, "β": 109.09}, "vCPU_hours": 0.2, "longest_run": "Our DFT code, revPBE+D3 single point (12 atoms, 4×4×4 k-mesh, spin-polarised, light settings): 24 s on 4 vCPUs (AMD EPYC)"}, {"method": "rVV10", "program": "VASP 6.6.1", "values": {"volume": 19.27, "a": 6.533, "b": 11.389, "c": 6.58, "β": 109.16}}, {"method": "vdW-DF-cx", "program": "VASP 6.6.1", "values": {"volume": 18.19, "a": 6.409, "b": 11.184, "c": 6.443, "β": 109.06}}, {"method": "vdW-DF2", "program": "VASP 6.6.1", "values": {"volume": 20.91, "a": 6.71, "b": 11.702, "c": 6.765, "β": 109.12}}, {"method": "vdW-DF3-opt2", "program": "VASP 6.6.1", "values": {"volume": 18.5, "a": 6.444, "b": 11.244, "c": 6.482, "β": 109.07}}], "meta-GGAs": [{"method": "LAK", "program": "VASP 6.6.1", "values": {"volume": 19.31, "a": 6.538, "b": 11.434, "c": 6.554, "β": 108.89}}, {"method": "MS2", "program": "VASP 6.6.1", "values": {"volume": 18.23, "a": 6.412, "b": 11.209, "c": 6.437, "β": 108.95}}, {"method": "OFR2", "program": "VASP 6.6.1", "values": {"volume": 18.05, "a": 6.394, "b": 11.159, "c": 6.423, "β": 109.04}}, {"method": "revTPSS", "program": "VASP 6.6.1", "values": {"volume": 18.37, "a": 6.427, "b": 11.233, "c": 6.458, "β": 108.99}}, {"method": "r²SCAN", "program": "our DFT code", "values": {"volume": 18.28, "a": 6.423, "b": 11.211, "c": 6.443, "β": 109.05}, "vCPU_hours": 0.49, "longest_run": "Our DFT code, r²SCAN single point with band energies (12 atoms, 108 k-points, bands at 193 k-points): 65 s on 16 vCPUs (Intel Xeon)"}, {"method": "r²SCAN", "program": "VASP 6.6.1", "values": {"volume": 18.28, "a": 6.423, "b": 11.213, "c": 6.442, "β": 108.99}}, {"method": "r²SCAN", "program": "ABINIT 10.8.3", "values": {"volume": 18.36, "a": 6.431, "b": 11.227, "c": 6.453, "β": 109}}, {"method": "r²SCAN+D3", "program": "our DFT code", "values": {"volume": 17.96, "a": 6.385, "b": 11.151, "c": 6.402, "β": 109.02}, "vCPU_hours": 0.22, "longest_run": "Our DFT code, r²SCAN+D3 single point (12 atoms, 192 k-points): 48 s on 4 vCPUs (AMD EPYC)"}, {"method": "r²SCAN+D4", "program": "our DFT code", "values": {"volume": 18.04, "a": 6.394, "b": 11.167, "c": 6.413, "β": 109.02}, "vCPU_hours": 0.22, "longest_run": "Our DFT code, r²SCAN+D4 single point (12 atoms, 192 k-points): 45 s on 4 vCPUs (AMD EPYC)"}, {"method": "r²SCAN+rVV10", "program": "our DFT code", "values": {"volume": 18.05, "a": 6.396, "b": 11.168, "c": 6.415, "β": 109.03}, "vCPU_hours": 0.18, "longest_run": "Our DFT code, r²SCAN+rVV10 relaxation (12 atoms, 100 k-points, 5 steps): 29 s on 4 vCPUs (AMD EPYC 9R14)"}, {"method": "r²SCAN-L", "program": "VASP 6.6.1", "values": {"volume": 18.53, "a": 6.448, "b": 11.266, "c": 6.474, "β": 108.99}}, {"method": "SCAN", "program": "VASP 6.6.1", "values": {"volume": 18.2, "a": 6.414, "b": 11.183, "c": 6.444, "β": 109.11}}], "hybrid functionals": [{"method": "B3LYP", "program": "our DFT code", "values": {"volume": 19.68, "a": 6.578, "b": 11.52, "c": 6.571, "β": 108.44}, "vCPU_hours": 2.4, "longest_run": "Our DFT code, B3LYP single point with band energies (12 atoms, 4×4×4 k-mesh, bands at 3 k-points): 1.8 min on 16 vCPUs (Intel Xeon)"}, {"method": "HSE06", "program": "our DFT code", "values": {"volume": 18.65, "a": 6.461, "b": 11.328, "c": 6.449, "β": 108.5}, "vCPU_hours": 2.7, "longest_run": "Our DFT code, HSE06 single point with band energies (12 atoms, 80 k-points, bands at 3 k-points): 2.6 min on 16 vCPUs (Intel Xeon)"}, {"method": "HSE06+D3", "program": "our DFT code", "values": {"volume": 17.83, "a": 6.365, "b": 11.164, "c": 6.354, "β": 108.6}, "vCPU_hours": 2.2, "longest_run": "Our DFT code, HSE06+D3 single point (12 atoms, 36 k-points, spin-polarised): 2.2 min on 16 vCPUs (Intel Xeon)"}, {"method": "HSEsol", "program": "our DFT code", "values": {"volume": 17.96, "a": 6.385, "b": 11.179, "c": 6.378, "β": 108.71}, "vCPU_hours": 5.1, "longest_run": "Our DFT code, HSEsol relaxation (12 atoms, 36 k-points, 6 steps): 7.5 min on 16 vCPUs (Intel Xeon)"}, {"method": "PBE0", "program": "our DFT code", "values": {"volume": 18.61, "a": 6.456, "b": 11.32, "c": 6.442, "β": 108.49}, "vCPU_hours": 2.8, "longest_run": "Our DFT code, PBE0 relaxation (12 atoms, 36 k-points, 6 steps): 3.5 min on 16 vCPUs (Intel Xeon)"}, {"method": "r²SCAN0", "program": "our DFT code", "values": {"volume": 18.34, "a": 6.426, "b": 11.275, "c": 6.405, "β": 108.43}, "vCPU_hours": 2.2, "longest_run": "Our DFT code, r²SCAN0 single point (12 atoms, 36 k-points, spin-polarised): 2.3 min on 16 vCPUs (AMD EPYC)"}, {"method": "r²SCANh", "program": "our DFT code", "values": {"volume": 18.27, "a": 6.421, "b": 11.234, "c": 6.422, "β": 108.77}, "vCPU_hours": 1.8, "longest_run": "Our DFT code, r²SCANh single point (12 atoms, 36 k-points): 92 s on 16 vCPUs (Intel Xeon)"}]}}